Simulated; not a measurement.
{"material": "amorphous Al₇₉B₂₁ oxide", "family": "silicate glasses and oxynitrides", "design": {"base": "Al", "second": "B", "second_percent": 21, "third": null, "third_percent": 0, "fourth": null, "fourth_percent": 0, "nitrogen": 0}, "nominal_atomic_percent": {"Al": 31.6, "B": 8.4, "O": 60.0}, "method": "One cell of this glass, which learned potentials quenched from the melt and DFT then relaxed. One cell's values scatter about the glass's. Springs kept the hot anions from pairing. So fast a quench leaves more disorder than a real glass has, and the composition may really crystallise or unmix. VASP then calculated the cells in r²SCAN+rVV10 at one k-point, without spin. A learned potential proposes how the ions follow a strain or a field, and directions in which it slides are pinned. That can leave one cell's modulus a fifth too high. The moduli are Voigt's averages, an upper bound. Neighbours are counted within 1.32 times the cation's usual distance to its three nearest anions, and their means are over the cations. The mean bond length averages each kind of bond's median. The formation energy is from the elements' crystals and molecules, with no correction. The electrons' responses are plain r²SCAN's. The spectrum is of independent electrons on a finer mesh, with the empty bands raised by HSE06's shift. Tauc's line is fitted where α is 30,000 to 200,000 per cm, and no gap is given where it ends well below the cells' lowest transitions. The index is at 633 nm, from ε∞ in a finite field, with that spectrum's dispersion.", "check_against_measurements": {"summary": "Against measurements on dense films and bulk glasses of oxides and oxynitrides, this method's mean error, and its root-mean-square error in a change, were: density 1% low and 5% (45 cases); Young's modulus 18% low and 21% (29 cases); index 1% high and 3% (34 cases); dielectric constant κ 3% low and 37% (76 cases); Tauc gap 13% low and 23% (31 cases, and 1 with no value). Over amorphous materials of all sorts, they were 1% high and 2% for 50 bond lengths, and 1% high and 13% for 53 coordination numbers. No formation energy or thermal conductivity was compared.", "properties": {"density": {"bar": "met", "least_change_taken_as_resolved": "12%"}, "Young's modulus": {"bar": "missed, with an error in a change of 21% (23% among films), against a bar of 11% and 64% for predicting no change", "least_change_taken_as_resolved": "26%"}, "refractive index": {"bar": "missed, with an error in a change of 4.1% among films, against a bar of 3.5% and 19% for predicting no change", "least_change_taken_as_resolved": "7%"}, "dielectric constant κ": {"bar": "missed, with an error in a change of 37% (45% among films), against a bar of 15% and 90% for predicting no change", "least_change_taken_as_resolved": "57%"}, "Tauc gap": {"bar": "missed, with an error in a change of 23%, against a bar of 9% and 39% for predicting no change", "least_change_taken_as_resolved": "26%"}, "mean bond length": {"bar": "missed, with an error in a change of 2.7% among films, against a bar of 2% and 22% for predicting no change", "least_change_taken_as_resolved": "4%"}, "mean coordination number": {"bar": "missed, with an error in a change of 13% (15% among films), against a bar of 10% and 69% for predicting no change", "least_change_taken_as_resolved": "17%"}}}, "atoms_in_the_cell": {"Al": 32, "B": 8, "O": 60}, "density_g_per_cm3": 2.946, "youngs_modulus_gpa": 139.863, "mean_coordination": 4.25, "mean_bond_length_angstrom": 1.746, "formation_energy_ev_per_atom": -3.059, "static_dielectric_constant": 7.282, "refractive_index": 1.643, "tauc_gap_ev": 5.937, "bulk_modulus_gpa": 115.807, "shear_modulus_gpa": 53.847, "electronic_dielectric_constant": 2.664, "hse06_gap_between_levels_at_gamma_ev": 5.434, "failures": [], "structure_from_the_learned_potential": {"cubic_cell_side_angstrom": 10.248, "positions_angstrom": {"Al": [[6.075, 8.108, 6.64], [3.625, 6.011, 0.541], [0.233, 6.367, 3.647], [3.518, 10.23, 7.846], [2.874, 4.885, 2.986], [0.086, 3.995, 2.113], [6.375, 0.183, 2.419], [3.459, 7.234, 3.481], [0.807, 5.058, 6.534], [7.94, 5.648, 1.529], [8.795, 1.384, 9.341], [10.063, 1.276, 2.143], [3.888, 1.853, 3.241], [6.646, 7.561, 3.884], [1.986, 3.459, 0.031], [9.429, 4.536, 9.4], [9.939, 9.748, 6.921], [9.08, 8.91, 3.237], [4.484, 9.495, 4.646], [8.235, 7.312, 8.714], [7.158, 0.736, 5.179], [5.702, 1.61, 9.908], [3.832, 5.801, 6.306], [6.42, 9.354, 9.656], [7.347, 2.701, 2.488], [5.649, 4.781, 2.78], [2.024, 8.024, 9.758], [0.922, 0.129, 9.686], [8.919, 6.973, 5.949], [2.992, 3.215, 7.217], [3.686, 9.418, 1.484], [1.314, 2.811, 4.628]], "B": [[2.397, 0.688, 5.809], [9.444, 8.435, 0.486], [10.014, 0.712, 4.823], [5.436, 4.381, 9.179], [1.843, 5.449, 8.464], [6.779, 3.466, 5.307], [2.277, 1.155, 1.131], [7.178, 5.004, 7.276]], "O": [[2.177, 6.297, 9.521], [6.794, 2.268, 5.891], [10.056, 0.083, 3.463], [5.086, 0.623, 3.683], [0.966, 0.186, 5.764], [2.774, 4.509, 1.168], [8.734, 3.043, 9.003], [9.575, 8.153, 1.781], [2.041, 1.708, 10.011], [2.641, 1.582, 4.625], [8.493, 5.946, 10.072], [3.304, 9.014, 3.191], [3.401, 7.86, 0.606], [7.181, 0.714, 9.357], [3.334, 9.836, 5.985], [4.18, 3.58, 3.173], [7.044, 4.631, 5.977], [2.211, 5.955, 7.14], [6.639, 3.665, 3.921], [8.169, 5.985, 7.444], [1.814, 6.582, 2.918], [1.546, 3.549, 6.175], [5.002, 3.088, 9.397], [1.957, 9.984, 0.947], [5.007, 7.835, 4.28], [7.523, 1.16, 3.461], [10.036, 2.071, 4.666], [3.64, 1.125, 1.618], [0.332, 5.247, 8.229], [8.215, 8.544, 10.097], [3.338, 5.81, 4.617], [4.305, 6.013, 2.309], [4.653, 7.206, 6.854], [2.181, 9.384, 8.611], [4.825, 0.161, 9.02], [9.395, 8.101, 7.297], [6.843, 6.271, 2.783], [0.307, 8.473, 9.909], [8.869, 0.139, 5.608], [9.108, 2.755, 2.203], [5.574, 9.419, 1.093], [10.039, 5.668, 5.326], [6.322, 1.669, 1.372], [6.692, 8.206, 8.305], [6.509, 4.578, 8.334], [7.327, 9.001, 3.149], [1.445, 1.939, 2.05], [2.76, 1.449, 7.119], [0.367, 4.071, 0.395], [10.0, 0.503, 8.33], [4.272, 4.153, 6.637], [1.287, 4.094, 3.44], [7.277, 7.405, 5.509], [6.004, 9.728, 5.82], [2.375, 4.073, 8.676], [9.723, 0.715, 0.514], [9.617, 7.759, 4.394], [4.921, 5.465, 9.788], [9.446, 5.47, 2.487], [6.877, 4.205, 1.532]]}}, "structure_relaxed_by_dft": {"cubic_cell_side_angstrom": 10.248, "positions_angstrom": {"Al": [[6.072, 8.111, 6.643], [3.616, 6.02, 0.541], [0.23, 6.362, 3.65], [3.527, 10.226, 7.844], [2.876, 4.885, 2.988], [0.096, 3.991, 2.107], [6.38, 0.183, 2.421], [3.46, 7.232, 3.485], [0.803, 5.056, 6.535], [7.944, 5.653, 1.529], [8.796, 1.39, 9.341], [10.044, 1.275, 2.153], [3.891, 1.852, 3.247], [6.649, 7.557, 3.888], [1.984, 3.465, 0.027], [9.425, 4.544, 9.389], [9.945, 9.75, 6.923], [9.083, 8.909, 3.245], [4.487, 9.492, 4.646], [8.246, 7.32, 8.71], [7.172, 0.729, 5.178], [5.701, 1.596, 9.915], [3.837, 5.805, 6.308], [6.429, 9.346, 9.662], [7.347, 2.704, 2.482], [5.649, 4.781, 2.761], [2.021, 8.033, 9.763], [0.923, 0.133, 9.685], [8.917, 6.967, 5.953], [2.994, 3.213, 7.227], [3.684, 9.42, 1.488], [1.314, 2.816, 4.632]], "B": [[2.401, 0.689, 5.812], [9.437, 8.436, 0.489], [10.022, 0.709, 4.824], [5.433, 4.379, 9.179], [1.843, 5.455, 8.465], [6.777, 3.468, 5.298], [2.268, 1.157, 1.137], [7.178, 5.005, 7.274]], "O": [[2.174, 6.307, 9.522], [6.8, 2.263, 5.877], [10.07, 0.076, 3.466], [5.085, 0.617, 3.678], [0.969, 0.186, 5.77], [2.758, 4.519, 1.171], [8.739, 3.047, 8.984], [9.562, 8.157, 1.785], [2.031, 1.711, 10.01], [2.643, 1.587, 4.622], [8.498, 5.954, 10.073], [3.306, 9.012, 3.196], [3.399, 7.865, 0.61], [7.186, 0.711, 9.369], [3.34, 9.834, 5.985], [4.182, 3.578, 3.16], [7.041, 4.636, 5.97], [2.21, 5.957, 7.131], [6.632, 3.668, 3.907], [8.182, 5.982, 7.447], [1.815, 6.583, 2.931], [1.551, 3.547, 6.18], [5.014, 3.078, 9.4], [1.952, 9.981, 0.948], [5.009, 7.83, 4.279], [7.532, 1.16, 3.459], [10.039, 2.072, 4.67], [3.632, 1.127, 1.622], [0.333, 5.248, 8.23], [8.206, 8.544, 10.098], [3.354, 5.799, 4.616], [4.303, 6.014, 2.304], [4.641, 7.219, 6.857], [2.182, 9.392, 8.613], [4.83, 0.157, 9.016], [9.399, 8.105, 7.297], [6.846, 6.275, 2.778], [0.304, 8.475, 9.911], [8.87, 0.134, 5.611], [9.108, 2.764, 2.212], [5.575, 9.425, 1.094], [10.034, 5.658, 5.323], [6.322, 1.67, 1.376], [6.697, 8.206, 8.301], [6.505, 4.591, 8.335], [7.327, 9.002, 3.157], [1.427, 1.941, 2.054], [2.77, 1.45, 7.121], [0.359, 4.068, 0.385], [9.999, 0.507, 8.333], [4.274, 4.158, 6.652], [1.286, 4.099, 3.445], [7.272, 7.397, 5.516], [6.013, 9.725, 5.811], [2.379, 4.075, 8.679], [9.716, 0.716, 0.518], [9.61, 7.749, 4.397], [4.901, 5.462, 9.783], [9.454, 5.469, 2.482], [6.883, 4.209, 1.519]]}}, "run_times": ["melt and quench on the learned potential PET-MAD-S 1.6, 6 runs (100 atoms): 6,317 to 7,659 s each on 4 vCPUs (AMD EPYC).", "r²SCAN+rVV10 relaxation in VASP, 6 runs (100 atoms): 171 to 390 s each on 16 vCPUs (AMD EPYC, Intel Xeon).", "r²SCAN response to a field in VASP, 4 runs (100 atoms): 382 to 1,039 s each on 16 vCPUs (AMD EPYC, Intel Xeon).", "r²SCAN+rVV10 force constants in VASP, 4 runs (100 atoms): 320 to 530 s each on 16 vCPUs (AMD EPYC, Intel Xeon).", "r²SCAN+rVV10 elastic constants in VASP, 6 runs (100 atoms): 412 to 777 s each on 16 vCPUs (AMD EPYC, Intel Xeon).", "HSE06 levels in VASP, 4 runs (100 atoms): 84 to 112 s each on 16 vCPUs (AMD EPYC, Intel Xeon).", "r²SCAN optical spectrum in VASP, 4 runs (100 atoms): 263 to 402 s each on 16 vCPUs (AMD EPYC, Intel Xeon)."]}